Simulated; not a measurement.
{"formula": "ScZrV2Sb2", "space_group": "I4mm", "property": "Mössbauer parameters", "of": {"nucleus": "121Sb"}, "method": {"name": "r²SCAN", "program": "dft", "known_error": "In our tests its isomer shifts missed 16 measured ones by 0.5 mm/s on average, and its quadrupole couplings missed 83 measured ones of various elements, three of them Sb's, by 10% in the median."}, "notes": ["The parameters are for atoms at rest. Velocities are for the γ ray of 37.13 keV. The coupling is eQVzz, for the ground level's tabulated quadrupole moment Q of −543 mb (Stone, IAEA, INDC(NDS)-0833, 2021). A site's number counts its element's sites in the structure's order.", "The hyperfine field rests on the calculated magnetic order, leaves out its orbital and dipolar parts, and isn't given as a value. At Sb in Pd₂MnSb it was 15% too large (Phys. Rev. C 13, OSTI 7362589).", "The isomer shift is against InSb, from the density at the nucleus by a straight line that is fitted to the measured shifts of 16 sites. In our tests that line put InSb itself at +0.47 mm/s, and not at zero. How well it ranks similar crystals hasn't been tested.", "Spin–orbit coupling is left out, which can move the gradients at and beside Sb. In our tests it moved some heavy elements' by next to nothing, and Bi's in Bi₂Se₃ by over half.", "The gradients are those of the magnetic state, whose order, uneven filling of the orbitals or slight distortion can give a site a gradient or an asymmetry that the structure's symmetry forbids.", "The remaining notes are on the crystal's structure and ground state.", "r²SCAN's large moments on V made several metals' volumes over 5% too large in our tests."], "caution": "The crystal's structure or ground state is in some doubt; see the notes after the results.", "structure": {"cell": {"a": 4.009, "c": 14.944}, "sites": [["Sc", "2a", 0, 0, 0], ["Zr", "2a", 0, 0, 0.3454], ["V", "4b", 0, 0.5, 0.1735], ["Sb", "2a", 0, 0, 0.5429], ["Sb", "2a", 0, 0, 0.8042]], "relaxed_in": "r²SCAN", "starting_structure": "a calculated one from the Open Quantum Materials Database"}, "values": {"sites": {"Sb1": {"isomer_shift_mm_per_s": 2.32, "quadrupole_coupling_mm_per_s": -0.82, "Vzz_1e21_V_per_m2": 1.87, "asymmetry": 0, "Vzz_axis": "along c (towards a neighbouring Zr)", "contact_hyperfine_field_T": null}, "Sb2": {"isomer_shift_mm_per_s": 2.5, "quadrupole_coupling_mm_per_s": -0.95, "Vzz_1e21_V_per_m2": 2.17, "asymmetry": 0, "Vzz_axis": "along c (towards a neighbouring Sc)", "contact_hyperfine_field_T": null}}, "mean_isomer_shift_mm_per_s": 2.41}, "ground_state": {"method": "r²SCAN", "program": "dft", "energy_above_hull_meV_per_atom": 32, "magnetic_order": "antiferromagnetic"}, "notes_on_the_results": {"notes": ["At Sb1 the calculation gives a contact hyperfine field of zero.", "At Sb2 the calculation gives a contact hyperfine field of zero.", "By Löwdin's projections, Sb1's valence shell holds 1.52 s and 4.00 p electrons, of which the p orbital along the axis of Vzz holds 1.33 electrons, and the two across it 1.34 each on average; Sb2's valence shell holds 1.48 s and 3.87 p electrons, of which the p orbital along the axis of Vzz holds 1.31 electrons, and the two across it 1.28 each on average. These counts move charge from anions to cations, so they compare only between sites with like neighbours, and to about 0.03 electron. In our tests an imbalance of under 0.2 electron followed the gradient poorly. In a few test crystals an s electron was worth about −19 mm/s of shift, and a p electron +1.", "The remaining notes are on the crystal's structure and ground state.", "Only some starts reach its moments, and DFT often gives such a metal moments that the real one lacks, so this one's may not be real."]}, "run_times": {"this_property": ["r²SCAN single point with electric field gradients, 2 runs (6 atoms, spin-polarised): 80 s (1,728 k-points) and 2.1 min (3,200 k-points) on 16 vCPUs (Intel Xeon).", "r²SCAN single point (6 atoms, 784 k-points, spin-polarised): 52 s on 16 vCPUs (Intel Xeon).", "Together these used 69 vCPU-minutes."]}}